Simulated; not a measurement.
{"formula": "CrIr5", "space_group": "P-62m", "property": "plasma frequency and Fermi velocity", "method": {"name": "r²SCAN", "program": "The DFT code and BoltzTraP2 26.3.1", "known_error": "In our tests on 28 metals, its plasma frequencies missed the measured ones by 13% in the median and were mostly too high, most of all in the magnets Fe and FeSn, at 1.7 and 2.6 times the measured."}, "notes": ["BoltzTraP2 interpolated the bands from 3696 irreducible k-points. The sums over the Fermi surface are at 300 K, without spin–orbit coupling. The plasma frequency is Drude's, unscreened. All electrons are taken to have one mean free path λ, which isn't calculated. Correlations that make electrons heavier are left out.", "These are the figures of the magnetic order that is given, and can change much with that order.", "The remaining notes are on the crystal's structure and ground state.", "r²SCAN puts the magnetic metals Cr, Fe and Co too low in energy beside many of their compounds, so one that has been made can seem unstable, most of all where that element is among its competing phases.", "r²SCAN can give a metal moments that are too large, or that the real one lacks, and can choose the wrong order."], "caution": "The crystal's structure or ground state is in some doubt; see the notes after the results.", "values": {"plasma_frequency_eV": 4.38, "rms_fermi_velocity_1e5_m_per_s": 3.48, "resistivity_times_mean_free_path_1e-16_ohm_m2": 10.1, "lowest_plasma_frequency_eV": 3.98, "highest_plasma_frequency_eV": 5.08, "resistivity_times_mean_free_path_along_best_axis_1e-16_ohm_m2": 6.84, "resistivity_times_mean_free_path_along_worst_axis_1e-16_ohm_m2": 13.2}, "structure": {"cell": {"a": 4.717, "c": 4.339}, "sites": [["Cr", "1a", 0, 0, 0], ["Ir", "2c", "1/3", "2/3", 0], ["Ir", "3g", 0.333, 0, 0.5]], "relaxed_in": "r²SCAN", "starting_structure": "a calculated one from the Alexandria database"}, "ground_state": {"method": "r²SCAN", "program": "dft", "energy_above_hull_meV_per_atom": 86, "magnetic_order": "antiferromagnetic"}, "notes_on_the_results": {"notes": ["The plasma frequency is 3.98 eV in the ab plane and 5.08 along c, with a root mean square of 4.38. On their own k-mesh, these sums have 0.84 states per eV and atom at the Fermi level.", "The resistivity times λ is 13.2 × 10⁻¹⁶ Ω m² in the ab plane and 6.84 along c, with a harmonic mean of 10.1.", "The remaining notes are on the crystal's structure and ground state.", "Another structure of this formula, one from Alexandria in space group Cmmm, lies 63 meV per atom below the crystal.", "A non-collinear magnetic order, of which none was calculated, is likely to be lower."]}, "run_times": {"this_property": ["r²SCAN single point with band energies, 19 runs (12 atoms, 540 k-points, spin-polarised): from 22 s (bands at 90 k-points) to 2.2 min (bands at 462 k-points) on 16 vCPUs, summing to 25 min.", "BoltzTraP2, band interpolation and Boltzmann transport, 4 runs (12 atoms): from 7 s (24 bands, 90 irreducible k-points) to 19 s (24 bands, 1,386 irreducible k-points) on 4 vCPUs (AMD EPYC), summing to 44 s.", "BoltzTraP2, band interpolation and Boltzmann transport (12 atoms, 24 bands, 3,696 irreducible k-points): 56 s on 32 vCPUs (AMD EPYC).", "Together these used 7.1 vCPU-hours."]}}